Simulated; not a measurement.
{"formula": "PdAuIn2", "space_group": "P-3m1", "property": "surface energy and work function", "of": {"face": "(0 0 0 1)", "terminations": ["In, with Pd at 1.28 Å beneath it as cut", "Au, with In at 1.46 Å beneath it as cut"]}, "method": {"name": "r²SCAN on a slab", "program": "dft", "known_error": "In our r²SCAN tests, work functions were 0.2 eV too low on average and up to 0.7 (37 faces of 16 crystals), and five elements' mean surface energies within 21% of measurement; compounds' are untested."}, "notes": ["The surface stress is rough: in our test on one face of a metal, it went from 0.8 to 1.9 N/m with the mesh and the thickness.", "The cut breaks 19.3 Au–In (2.85 Å) and 6.4 Pd–Au (2.74 Å) bonds per nm², for the two new faces together.", "The slab's two sides differ, so its energy and stress are their means, and any pair of numbers is in the order of the terminations.", "The slab is bare and stoichiometric. A learned potential (PET-OMat) chose its cut and starting positions, from which r²SCAN relaxed it, with its middle held. A reconstruction may have been missed, and no other thickness was tried.", "The values leave out spin–orbit coupling."], "values": {"mean_surface_energy_J_per_m2": 1.1, "work_function_eV": [3.69, 4.67], "mean_tensile_surface_stress_averaged_over_directions_N_per_m": 0.7, "outer_atoms_move_out_from_slab_middle_A": [{"In": -0.16}, {"Au": 0.04}]}, "structure": {"cell": {"a": 4.233, "c": 5.484}, "sites": [["Pd", "1a", 0, 0, 0], ["Au", "1b", 0, 0, 0.5], ["In", "2d", "1/3", "2/3", 0.2332]], "relaxed_in": "r²SCAN", "starting_structure": "a calculated one, made by putting other elements into a structure from the Materials Project or the Crystallography Open Database and relaxing it with the learned potential PET-OMat", "slab": {"atoms": 12, "thickness_A": 16.5, "surface_cell": {"a": 4.23, "b": 4.23, "gamma": 120.0}}}, "ground_state": {"method": "r²SCAN", "program": "dft", "energy_above_hull_meV_per_atom": 14, "magnetic_order": "none"}, "notes_on_the_results": {"notes": ["Another cut of this face gives 1.14 J/m²."]}, "run_times": {"this_property": ["The learned potential PET-OMat, first guess at the structure, which DFT may not use (4 atoms): 10 s on 4 vCPUs (Intel Xeon).", "The learned potential PET-OMat, screening and relaxations of candidate slabs, 3 runs (at most 112 atoms): from 27 s (1 face) to 1.9 min (12 faces) on 16 vCPUs, summing to 2.8 min.", "r²SCAN relaxation in a fixed cell, 5 runs (cell with vacuum): from 14 s (12 atoms, 81 k-points, 4 steps) to 3.6 min (40 atoms, 30 k-points, 5 steps) on 16 vCPUs, summing to 5.3 min.", "r²SCAN single point, 6 runs: from 33 s (24 atoms, 104 k-points, cell with vacuum) to 2.7 min (40 atoms, 56 k-points, cell with vacuum) on 16 vCPUs, summing to 7.3 min.", "r²SCAN single point, 4 runs: from 26 s (4 atoms, 2,028 k-points) to 1.8 min (4 atoms, 2,340 k-points) on 4 vCPUs (Intel Xeon), summing to 4.8 min.", "Together these used 4.4 vCPU-hours.", "These runs were for 5 cuts of its faces together."]}}